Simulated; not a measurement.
{"formula": "Ca3Ge2As4", "space_group": "P2_1/c", "property": "point defect", "of": {"defect": "P on As's site", "site": ["As", "4e", 0.03, 0.6862, 0.2238]}, "method": {"name": "HSE06 supercell at one k-point, with the atoms held where r²SCAN left them after a search in PBEsol, and corrected for its size", "program": "VASP 6.6.1, with our DFT code for the band gap and the permittivities, and pydefect 0.10.1 for the correction"}, "notes": ["VASP then ran HSE06 on one of the defect's structures and on the perfect cell, with the atoms held. Those are the states that were stable in r²SCAN or might become so, and the hybrid hasn't tested any other charge. The valence-band top is the perfect cell's highest level, moved by r²SCAN's step from its k-point to the true top, and the gap of 1.2 eV is HSE06's by our DFT code.", "An electron that might trap itself beside it wasn't sought. Only the nearest neighbours are listed, so longer bonds may be left out."], "values": {"host_band_gap_eV": 1.22, "stable_charges": [0], "transition_levels": []}, "structure": {"cell": {"a": 7.311, "b": 17.932, "c": 7.271, "beta": 111.66}, "sites": [["Ca", "4e", 0.2176, 0.1833, 0.0127], ["Ca", "4e", 0.2556, 0.0583, 0.5115], ["Ca", "4e", 0.2627, 0.5616, 0.5022], ["Ge", "4e", 0.2096, 0.6271, 0.0311], ["Ge", "4e", 0.3185, 0.7409, 0.9205], ["As", "4e", 0.0027, 0.5595, 0.7453], ["As", "4e", 0.03, 0.6862, 0.2238], ["As", "4e", 0.4857, 0.1954, 0.7684], ["As", "4e", 0.4946, 0.0659, 0.2526]], "relaxed_in": "r²SCAN", "starting_structure": "a measured one from the Crystallography Open Database"}, "ground_state": {"method": "r²SCAN", "program": "our DFT code", "energy_above_hull_meV_per_atom": 0, "magnetic_order": "none"}, "notes_on_the_results": {"notes": ["Charges from +2 to −2 were calculated, in a supercell of 108 atoms whose images lie 12.1 Å apart. There, at one mean-value k-point, away from Γ, VASP relaxed 17 defect structures with PBEsol, and then, with r²SCAN, the best at each charge that the defect held. A relaxation stops, often at its first step in the second functional, once it is predicted to gain under 4 meV more in the first or 8 meV in the second, and that gain is counted. One that runs out of steps may have up to 50 meV left. The size correction (after Kumagai and Oba) uses a static permittivity of 16.3 to 17.7 by axis. Of three sites it is on the one that is lowest at a charge of 0, by 0.02 and 0.03 eV in PBEsol. Its other charges were started only there, and on another site its levels may differ. Of the four sites that As has, only three were calculated.", "The defect is neutral at every Fermi level, with no level found in the gap. No positive state was found to be stable in the gap. No negative state was found to be stable in the gap.", "Counting from the valence-band top, the study from r²SCAN's energies, in the same gap, has no level in the gap.", "At a charge of 0, it has 2 Ge at 2.35 to 2.39 Å, where As had 2 Ge at 2.44 to 2.48 Å.", "The remaining notes are on the crystal's structure and ground state.", "At its size, the gap in r²SCAN is typically 20 to 40% too narrow, by our tests, and can be under half the real one."], "on_the_method": {"known_error": "This sort of defect wasn't checked systematically, but donors' levels deeper than 0.1 eV were 0.3 eV from measured ones on average, and anion vacancies' 0.5 eV."}}, "run_times": {"this_property": ["Our DFT code, r²SCAN single point (36 atoms, 12 k-points): 30 s on 4 vCPUs (AMD EPYC).", "Our DFT code, HSE06 single point with band energies (36 atoms, 10 k-points, bands at 2 k-points): 5.3 min on 32 vCPUs (Intel Xeon).", "Our DFT code, r²SCAN single point with band energies (36 atoms, 24 k-points, bands at 4 k-points): 18 s on 16 vCPUs (AMD EPYC).", "Our DFT code, r²SCAN DFPT Γ-point phonons, permittivity and Born charges with their ground state (36 atoms, 24 k-points, 50-point k-mesh for the density and further k-points of its own for the field's response): 17 min on 16 vCPUs (Intel Xeon).", "pydefect, finite-size charge corrections, 12 runs: 2 to 3 s each on 4 vCPUs, summing to 30 s.", "Its runs, timed or not, include those on the perfect crystal, and the semilocal search for the defect's structures."]}}